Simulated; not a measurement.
{"formula": "FeNi2Cu", "space_group": "Pmmm", "property": "orbital make-up of the electronic states", "method": {"name": "r²SCAN, with Löwdin's projections of the states", "program": "our DFT code", "known_error": "In our tests on 61 crystals, our DFT code and VASP agreed within 0.05 eV on a centre and 1 point on a share nine times in ten, but another choice of orbitals often changes a share by 10 to 60% of itself, and typically moves a centre by 0.1 eV, or by 0.3 for an early metal's d and 0.7 for a metal's p."}, "notes": ["Our DFT code projects the states on free atoms' orbitals, made orthogonal by Löwdin's method, and our own script averages over energy, so counts and shares are approximate.", "A shell's centre is the mean energy of the middle 80% of its filled states, over all its element's atoms, and its marks are the means around their 10% and 90% points. Its count includes its share of the bonds, so a formally empty shell has one too.", "Energies are from the Fermi level, and states are counted down to −12 eV. A shell may have gaps between its marks, so its centre is a mean and needn't be a level. Weight in a distant band can pull a mark far out, and the centre too.", "Densities of states are of both spins, and are converged to about 5%, except beside narrow peaks and in dips. Those at the Fermi level are averaged over about 0.1 eV, so beside a steep edge they take in its tail.", "The rest of the states lies in shells that aren't named, such as most elements' outer s, or in no orbital, as between the atoms. Most metals' empty p shells aren't projected on, so their neighbours' counts and shares take in part of that weight.", "The remaining notes are on the crystal's structure and ground state.", "r²SCAN puts the magnetic metals Cr, Fe and Co too low in energy beside many of their compounds, so one that has been made can seem unstable, most of all where that element is among its competing phases.", "r²SCAN can give a metal moments that are too large, or that the real one lacks, and can choose the wrong order."], "values": {"filled_shells": {"Fe 3d": {"electrons_per_atom": 6.6, "centre_eV": -3.4, "lower_mark_eV": -5.3, "upper_mark_eV": -1.2}, "Ni 3d": {"electrons_per_atom": 8.9, "centre_eV": -2.15, "lower_mark_eV": -4.2, "upper_mark_eV": -0.9}, "Cu 3d": {"electrons_per_atom": 9.7, "centre_eV": -3.14, "lower_mark_eV": -4.6, "upper_mark_eV": -1.4}}, "states_at_the_fermi_level_per_eV_per_atom": 0.52, "mean_states_per_eV_per_atom_in_ranges_from_the_fermi_level": {"−1.5 to 0 eV": 1.4, "−0.3 to 0 eV": 0.53, "0 to 0.3 eV": 0.53, "0 to 1.5 eV": 0.72}, "shares_at_the_fermi_level_percent": {"Ni 3d": 42, "Fe 3d": 30, "Cu 3d": 7, "the rest": 21}, "states_at_the_fermi_level_per_eV_per_atom_of_its_element": {"Fe 3d": 0.62, "Ni 3d": 0.44, "Cu 3d": 0.14}}, "structure": {"cell": {"a": 2.549, "b": 3.383, "c": 5.138}, "sites": [["Fe", "1a", 0, 0, 0], ["Ni", "2t", 0.5, 0.5, 0.2499], ["Cu", "1c", 0, 0, 0.5]], "relaxed_in": "r²SCAN", "starting_structure": "a calculated one from the Alexandria database"}, "ground_state": {"method": "r²SCAN", "program": "our DFT code", "energy_above_hull_meV_per_atom": 51, "magnetic_order": "ferromagnetic"}, "notes_on_the_results": {"notes": ["Within 1.5 eV of the Fermi level the density of states, per eV and atom and averaged over about 0.1 eV, is highest (2.90) at −1.20 eV. Within 1.5 eV of the Fermi level it is lowest (0.52) at −0.15 eV."]}, "run_times": {"this_property": ["Our DFT code, r²SCAN single point with density of states (4 atoms, 1,078 k-points, 6,422-point k-mesh for the density of states, spin-polarised): 28 s on 16 vCPUs (AMD EPYC)."]}}